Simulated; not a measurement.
{"fragment": "cyclo[CH2CHCHCHCHCH]", "formula": "C6H7", "face": "RuAl(110)", "about": "Part of a network of reactions for the thermal atomic layer deposition of RuAl on itself. The slab was cut from the crystal at rev-vdW-DF2's lattice (a = 2.993 Å), and is 6.3 Å thick, with its lowest 50% of atoms held and Al and Ru outermost. In rev-vdW-DF2 its surface energy is 42% above that of the lowest face that was tried, (100), at chemical potentials midway between those of the film's equilibria with its two neighbouring solids. In rev-vdW-DF2's tests of this slab with Cl, CO and an adatom, a finer k-mesh than the energies' moved an energy of adsorption by up to 0.007 eV (0.4%), a wider cell (where the site was the same) by 0.01 eV (0.6%), and more held layers by 0.05 eV (2.7%), where the percentages are of those energies' mean size. The clean slab has no moment in rev-vdW-DF2, but r²SCAN+rVV10 has a magnetic state that is 1 meV an atom lower, which isn't used.", "method": "Plane-wave PAW DFT. rev-vdW-DF2 made the structures and vibrations, from starts that learned potentials proposed, and r²SCAN+rVV10, optB88-vdW and RPBE are single points on those structures. optB88-vdW is close kin to rev-vdW-DF2, so their agreement shows little, and RPBE has no dispersion, so it binds large fragments too weakly. A star marks what is adsorbed. Each fragment is alone in its cell on a clean face, where a film that grows is crowded and rough. Energies are electronic, with no zero-point energy unless they say so. The slab is Al32Ru32, with its lowest 32 atoms held, in a cell of 1.01 nm² by 22.5 Å, with a dipole correction. Its k-mesh is 2×2 shifted for structures and 3×3 for energies, which are extrapolated from a Gaussian smearing of 0.2 eV. Each energy had a search for lower electronic states. rev-vdW-DF2's also tested for a magnet, and the other methods have spin only where it found one. Free molecules and solids were relaxed in rev-vdW-DF2 too, in cells and meshes of their own, and each method has one cutoff for them and the slab. Atoms count as bonded within 1.22 times the sum of their covalent radii plus 0.1 Å, and hollows of different stacking aren't told apart. Wavenumbers are with the slab held still, so by the reduced mass the stretch of a bond to one of its atoms is too low, by up to about half where that atom is much the lighter.", "search": "The learned potential PET-MAD relaxed 112 starts, which were made by docking it at random sites. It then tried 96 changes to the lowest. Another learned potential relaxed 144 more starts. DFT relaxed 4 of the proposed structures.", "known_errors": ["Against 9 binding energies of H, O and small molecules on Ru, Rh and Ir, derived from measurements, the mean absolute error was 0.33 eV (29% of the mean size) in rev-vdW-DF2, 0.49 (43%) in r²SCAN+rVV10, 0.33 (29%) in optB88-vdW and 0.29 (25%) in RPBE. In rev-vdW-DF2, all of them were too strong. RPBE's error is mostly that of NH₃ and two alkanes, which it binds too weakly or not at all. In rev-vdW-DF2, 7 differences between them of over 0.2 eV (0.61 on average) were 25% off, and 100% had the right sign. So rev-vdW-DF2 missed our pass mark (0.2 eV and 25%, with differences under 50% off and 85% right in sign). Trends between faces are barely tested. No measured case had a halogen, a precursor or a large ligand, or was on Mo or a compound.", "A random 75 early fragments were searched again, about three times as hard and from another seed. In rev-vdW-DF2 that found a state over 0.1 eV lower (3% of a mean formation energy) in 6 of them, by at most 0.8 eV. The larger ones among them had had about 50 to 65 starts on PET-MAD, where later ones have 112."], "first_starts_that_became_something_else_on_PET-MAD": {"cyclo[CCHCHCH2CHCH]* + H*": 3, "cyclo[CCHCH2CHCHCH]* + H*": 2, "[CH]1[CH][CH]2[CH][CH]2[CH2]1*": 2, "CHCHCHCH2CHC* + H*": 1, "others": 2}, "formation_energy_eV": {"reaction": "6 CH4(g) → cyclo[CH2CHCHCHCHCH]* + 8.5 H2(g)", "rev-vdW-DF2": 4.59, "r²SCAN+rVV10": 5.22, "optB88-vdW": 4.72, "RPBE": 6.73, "range": "2.14 eV, 40% of their mean size (0.63 eV without RPBE)", "signs": "agree"}, "in_rev-vdW-DF2": {"bonded": "C to 1 Al and 1 Ru; C to 1 Ru (×4)", "bonds_to_the_slab_Å": {"C1–Ru(s)": [2.33], "C1–Al(s)": [2.5], "C3–Ru(s)": [2.13], "C5–Ru(s)": [2.34], "C10–Ru(s)": [2.22], "C12–Ru(s)": [2.25]}, "own_bonds_Å": {"C1–C3": 1.43, "C3–C5": 1.43, "C5–C7": 1.53, "C7–C10": 1.51, "C1–C12": 1.48, "C10–C12": 1.43}, "bader_charge_e": -0.62, "bader_charges_e": {"C1": -0.23, "C3": -0.09, "C5": -0.2, "C7": 0.02, "C10": -0.12, "C12": -0.14}, "work_function_eV": {"clean": 4.91, "with_it": 4.16}, "d_band_centre_of_the_bonded_atoms_when_clean_eV": -0.83, "largest_move_of_a_slab_atom_Å": 0.25, "wavenumbers_cm-1": "87 102 128 244 296 311 352 474 524 543 585 778 792 808 824 862 898 908 930 968 1005 1079 1105 1121 1144 1250 1293 1339 1376 1391 1408 1437 2829 2846 2986 2994 3036 3050 3066", "poses_and_their_eV_above_it_on_the_structures_mesh": [["C to 1 Al and 1 Ru; C to 1 Ru (×4)", 0.0], ["C to 1 Ru (×4); C to 1 Al and 1 Ru", 0.17], ["C to 1 Al and 1 Ru (×3); C to 1 Ru (×2)", 0.22]], "structure_Å": "C1 0.00 0.00 2.09; H2 0.70 -0.81 2.32; C3 -1.39 -0.25 2.34; H4 -1.74 -1.21 2.73; C5 -2.26 0.87 2.18; H6 -3.31 0.70 2.42; C7 -1.74 2.23 2.66; H8 -2.41 3.05 2.32; H9 -1.83 2.23 3.76; C10 -0.30 2.50 2.28; H11 0.13 3.38 2.76; C12 0.56 1.37 2.15; H13 1.59 1.44 2.51; Al(s) 1.21 -0.07 -0.09; Ru(s) -1.39 -0.07 0.22; Ru(s) 0.36 2.42 0.17"}, "run_times": ["a search for a fragment's poses with the learned potential PET-MAD (77 atoms): 610 s on 16 vCPUs (Intel Xeon).", "relaxations with a learned potential, and not DFT (77 atoms): 22 s on one shared H100.", "rev-vdW-DF2 relaxation of a slab, 5 runs (64 to 77 atoms): 22 to 134 s each on 16 vCPUs (AMD EPYC, Intel Xeon).", "rev-vdW-DF2 single point on a slab, with a search for lower electronic states, 3 runs (64 to 77 atoms): 40 to 566 s each on 16 vCPUs (Intel Xeon).", "r²SCAN+rVV10 single point on a slab, with a search for lower electronic states, 2 runs (64 to 77 atoms): 60 to 127 s each on 16 vCPUs (AMD EPYC, Intel Xeon).", "optB88-vdW single point on a slab, with a search for lower electronic states, 2 runs (64 to 77 atoms): 54 to 61 s each on 16 vCPUs (Intel Xeon).", "RPBE single point on a slab, with a search for lower electronic states, 2 runs (64 to 77 atoms): 22 to 37 s each on 16 vCPUs (Intel Xeon).", "rev-vdW-DF2 force constants of an adsorbate by finite differences in the DFT code, 3 runs (77 atoms): 295 to 768 s each on 16 vCPUs (Intel Xeon)."]}